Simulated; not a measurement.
{"formula": "Mg2Au6ZnAl", "space_group": "P-1", "property": "optical response and colour of a metal", "method": {"name": "r²SCAN", "program": "dft", "known_error": "In our tests on 21 metals, its reflectance near 633 nm missed the measured one by 4 percentage points in the median, but by 19 to 28 in copper, TiN and AuAl₂, and in an earlier test by 38 in VN."}, "notes": ["The spectrum is that of independent particles, without local fields or spin–orbit coupling. The free electrons' damping isn't calculated, but taken as 0.1 eV. The transitions between bands are smeared by 0.1 eV, and their lifetimes, which would smooth peaks and dips, are left out.", "A reflectance is a flat surface's at normal incidence, and the colour is that of its mirror reflection in daylight. They and ε are means over polarisations. The film is free-standing and has that mean ε, and the sunlight is AM1.5G. The sphere is far smaller than the wavelength, and a value for a range is a mean over photon energy.", "r²SCAN puts the filled d bands of Au too high, so any transitions from them begin too low, in a true metal by some tenths of an eV.", "The lowest plasmon is taken as the first energy at which ε₁ rises through zero with an ε₂ under 2, or under 5 if that zero is sharp."], "values": {"unscreened_plasma_energy_of_free_electrons_eV": 6.57, "least_unscreened_plasma_energy_over_polarisations_eV": 5.83, "polarisation_of_plasmon_and_onset": "in the direction in which the crystal conducts best", "lowest_plasmon_eV": null, "interband_onset_eV": null, "reflectance_percent": {"450 nm": 64, "550 nm": 72, "633 nm": 74, "650 nm": 74}, "permittivity_at_633_nm": {"ε1": -16, "ε2": 17}, "interband_ε2": {"0.5 eV": 83, "0.75 eV": 65, "1 eV": 46, "1.25 eV": 29, "1.5 eV": 22, "2 eV": 15, "3 eV": 8.2, "5 eV": 4.4}, "plasmonic_quality_−ε1/ε2_at_633_nm": 1.0, "colour_CIELAB": {"L*": 88, "a*": 0, "b*": 5, "C*": 5}, "sunlight_absorbed_by_an_opaque_piece_percent": 25, "daylight_through_a_10_nm_film_percent": 26, "width_of_hyperbolic_range_eV": 0.0, "absorption_of_a_small_sphere_in_water_um2_per_um3": {"400 to 700 nm": 18, "700 to 1350 nm": 2.9}, "mean_interband_ε2_from_800_to_2500_nm": 47}, "structure": {"cell": {"a": 4.823, "b": 5.132, "c": 7.346, "alpha": 72.26, "beta": 78.14, "gamma": 84.34}, "sites": [["Mg", "2i", 0.0535, 0.3882, 0.2134], ["Au", "2i", 0.0532, 0.7902, 0.3874], ["Au", "2i", 0.4398, 0.8867, 0.7037], ["Au", "2i", 0.4385, 0.3064, 0.8964], ["Zn", "1a", 0, 0, 0], ["Al", "1h", 0.5, 0.5, 0.5]], "relaxed_in": "r²SCAN", "starting_structure": "a calculated one from the Alexandria database"}, "ground_state": {"method": "r²SCAN", "program": "dft", "energy_above_hull_meV_per_atom": 64, "magnetic_order": "none"}, "notes_on_the_results": {"notes": ["The free electrons' plasma energy is 6.57 eV (7.1 at 11° from a, 6.7 at 51° from b and 5.8 at 41° from c). The plasmon is given for light polarised in the direction in which the crystal conducts best. That polarisation's ε₁ first rises through zero at 8.21 eV, but with an ε₂ of 2.9 that is too damped to count as a plasmon. With such a loss a zero counts only if its width is under a fifth of its energy, and this one's width is more than that energy. That polarisation has no plasmon up to 22 eV.", "For light polarised in the direction in which the crystal conducts best, the ε₂ of the transitions between bands is already over 1 at 0.3 eV, the lowest energy that is looked at, so no onset is given.", "At 633 nm, depending on the polarisation, the reflectance runs from 71 to 76%, a contrast of 5 points.", "The absorption of a small sphere of it in water has no strong, clear peak between 0.5 and 5 eV, but rises to 103 μm² per μm³ by 5 eV. The sphere's plasmon needs ε₁ near −3.5 and a small ε₂."]}, "run_times": {"this_property": ["r²SCAN single point with independent-particle optics (10 atoms, 400 k-points, 200-point k-mesh for the optics, 128 bands, k·p interpolation between the k-points): 57 s on 16 vCPUs (AMD EPYC)."]}}